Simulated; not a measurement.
{"fragment": "CH3NC(CH2)NCH3", "formula": "C4H8N2", "face": "Ru(10-11)", "about": "Part of a network of reactions for the thermal atomic layer deposition of Ru on itself. The slab was cut from the crystal at rev-vdW-DF2's lattice (a = 2.711, c = 4.276 Å), and is 6.5 Å thick, with its lowest 50% of atoms held. In rev-vdW-DF2 its surface energy is 10% above that of the lowest face that was tried, (0001). In rev-vdW-DF2's tests of this slab with Cl, CO and an adatom, a finer k-mesh than the energies' moved an energy of adsorption by up to 0.02 eV (1.0%), a wider cell (where the site was the same) by 0.008 eV (0.4%), and more held layers by 0.09 eV (4.8%), where the percentages are of those energies' mean size.", "method": "Plane-wave PAW DFT. rev-vdW-DF2 made the structures and vibrations, from starts that learned potentials proposed, and r²SCAN+rVV10, optB88-vdW and RPBE are single points on those structures. optB88-vdW is close kin to rev-vdW-DF2, so their agreement shows little, and RPBE has no dispersion, so it binds large fragments too weakly. A star marks what is adsorbed. Each fragment is alone in its cell on a clean face, where a film that grows is crowded and rough. Energies are electronic, with no zero-point energy unless they say so. The slab is Ru56, with its lowest 28 atoms held, in a cell of 0.93 nm² by 22.5 Å, with a dipole correction. Its k-mesh is 2×2 shifted for structures and 3×3 for energies, which are extrapolated from a Gaussian smearing of 0.2 eV. Each energy had a search for lower electronic states. rev-vdW-DF2's also tested for a magnet, and the other methods have spin only where it found one. Free molecules and solids were relaxed in rev-vdW-DF2 too, in cells and meshes of their own, and each method has one cutoff for them and the slab. Atoms count as bonded within 1.22 times the sum of their covalent radii plus 0.1 Å, and hollows of different stacking aren't told apart. Wavenumbers are with the slab held still, so by the reduced mass the stretch of a bond to one of its atoms is too low, by up to about half where that atom is much the lighter.", "search": "The learned potential PET-MAD relaxed 112 starts, which were made by docking it at random sites. It then tried 96 changes to the lowest. Another learned potential relaxed 144 more starts. DFT relaxed 5 of the proposed structures.", "known_errors": ["Against 9 binding energies of H, O and small molecules on Ru, Rh and Ir, derived from measurements, the mean absolute error was 0.33 eV (29% of the mean size) in rev-vdW-DF2, 0.49 (43%) in r²SCAN+rVV10, 0.33 (29%) in optB88-vdW and 0.29 (25%) in RPBE. In rev-vdW-DF2, all of them were too strong. RPBE's error is mostly that of NH₃ and two alkanes, which it binds too weakly or not at all. In rev-vdW-DF2, 7 differences between them of over 0.2 eV (0.61 on average) were 25% off, and 100% had the right sign. So rev-vdW-DF2 missed our pass mark (0.2 eV and 25%, with differences under 50% off and 85% right in sign). Trends between faces are barely tested. No measured case had a halogen, a precursor or a large ligand, or was on Mo or a compound.", "A random 75 early fragments were searched again, about three times as hard and from another seed. In rev-vdW-DF2 that found a state over 0.1 eV lower (3% of a mean formation energy) in 6 of them, by at most 0.8 eV. The larger ones among them had had about 50 to 65 starts on PET-MAD, where later ones have 112."], "formation_energy_eV": {"reaction": "4 CH4(g) + 2 NH3(g) → CH3NC(CH2)NCH3* + 7 H2(g)", "rev-vdW-DF2": 2.49, "r²SCAN+rVV10": 2.87, "optB88-vdW": 2.53, "RPBE": 5.1, "range": "2.61 eV, 80% of their mean size (0.38 eV without RPBE)", "signs": "agree"}, "in_rev-vdW-DF2": {"bonded": "C to 1 Ru (×2); N to 2 Ru (×2)", "bonds_to_the_slab_Å": {"C1–Ru(s)": [2.19], "C4–Ru(s)": [2.13], "N5–Ru(s)": [2.04, 2.23], "N10–Ru(s)": [2.14, 2.14]}, "own_bonds_Å": {"C1–C4": 1.44, "C4–N5": 1.44, "N5–C6": 1.47, "C4–N10": 1.46, "N10–C11": 1.48}, "bader_charge_e": -0.81, "bader_charges_e": {"C1": -0.14, "C4": 0.49, "N5": -0.98, "C6": 0.32, "N10": -0.96, "C11": 0.3}, "work_function_eV": {"clean": 5.2, "with_it": 4.09}, "d_band_centre_of_the_bonded_atoms_when_clean_eV": -1.38, "largest_move_of_a_slab_atom_Å": 0.12, "wavenumbers_cm-1": "117 130 152 176 198 227 235 262 288 355 374 386 537 556 676 718 752 855 884 992 1033 1073 1076 1106 1128 1145 1237 1377 1383 1394 1402 1420 1425 1430 2891 2913 2960 2968 2972 2996 3022 3089", "poses_and_their_eV_above_it_on_the_structures_mesh": [["C to 1 Ru (×2); N to 2 Ru (×2)", 0.0], ["C to 1 Ru; C to 2 Ru; N to 2 Ru (×2)", 0.0], ["C to 1 Ru (×2); N to 2 Ru; N to 1 Ru", 0.13], ["C to 1 Ru (×2); N to 2 Ru (×2)", 0.23], ["C to 1 Ru; C to 2 Ru; N to 1 Ru; N to 2 Ru", 0.34]], "structure_Å": "C1 0.00 0.00 1.94; H2 -0.74 -0.72 2.29; H3 0.99 -0.09 2.41; C4 -0.43 1.31 1.54; N5 0.57 2.35 1.49; C6 0.78 3.15 2.70; H7 -0.14 3.69 2.97; H8 1.10 2.50 3.53; H9 1.58 3.89 2.51; N10 -1.85 1.64 1.52; C11 -2.50 1.67 2.85; H12 -3.58 1.80 2.72; H13 -2.11 2.50 3.45; H14 -2.31 0.72 3.39; Ru(s) 0.00 0.22 -0.23; Ru(s) 0.02 3.06 -0.34; Ru(s) 2.19 1.72 0.09; Ru(s) -2.67 0.29 0.08; Ru(s) -2.60 3.05 0.10"}, "run_times": ["a search for a fragment's poses with the learned potential PET-MAD (70 atoms): 667 s on 16 vCPUs (Intel Xeon).", "relaxations with a learned potential, and not DFT (70 atoms): 26 s on one shared H100.", "rev-vdW-DF2 relaxation of a slab, 6 runs (56 to 70 atoms): 27 to 285 s each on 16 vCPUs (AMD EPYC, Intel Xeon).", "rev-vdW-DF2 single point on a slab, with a search for lower electronic states, 4 runs (56 to 70 atoms): 19 to 355 s each on 16 vCPUs (AMD EPYC).", "r²SCAN+rVV10 single point on a slab, with a search for lower electronic states, 2 runs (56 to 70 atoms): 134 to 440 s each on 16 vCPUs (AMD EPYC, Intel Xeon).", "optB88-vdW single point on a slab, with a search for lower electronic states, 2 runs (56 to 70 atoms): 45 to 77 s each on 16 vCPUs (AMD EPYC, Intel Xeon).", "RPBE single point on a slab, with a search for lower electronic states, 2 runs (56 to 70 atoms): 65 to 122 s each on 16 vCPUs (Intel Xeon).", "rev-vdW-DF2 force constants of an adsorbate by finite differences in the DFT code, 3 runs (70 atoms): 332 to 762 s each on 16 vCPUs (AMD EPYC)."]}